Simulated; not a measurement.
{"formula": "Ba2InF7", "space_group": "P2_1/c", "property": "relaxed structure and formation energy", "method": {"name": "r²SCAN", "program": "dft", "known_error": "On oxides and halides in our tests, it missed measured formation enthalpies by 0.07 eV per atom and volumes by 1% on average. Its competing phases and elements may have used any of our builds. Put on one zero, their energies agreed within 0.13 meV per atom in nine of ten, but about one magnetic run in fifty ended in another state."}, "notes": ["A learned potential took the relaxation's first steps, and DFT finished it. No distortion of lower symmetry was looked for, except any that an order of spins or orbitals brings, so the crystal may be unstable against one.", "The hull is built from a list of measured and predicted phases of these elements, in the same method. Most of those were relaxed by a learned potential and then loosely by DFT, which in a few left the potential's cell as it was.", "A label such as Ba1 counts that element's sites, in the structure's order.", "The formation energy is relative to bcc Ba, tetragonal In and F₂ molecules.", "Our list of phases has no other structure of this formula, so none was compared.", "The gap of a halide in r²SCAN is typically 25 to 35% too narrow, by our tests."], "structure": {"cell": {"a": 5.736, "b": 12.905, "c": 8.69, "beta": 90.37}, "sites": [["Ba", "4e", 0.239, 0.2188, 0.4478], ["Ba", "4e", 0.241, 0.5614, 0.322], ["In", "4e", 0.2777, 0.6245, 0.7838], ["F", "4e", 0.0228, 0.6055, 0.5981], ["F", "4e", 0.0241, 0.7511, 0.8025], ["F", "4e", 0.1973, 0.6329, 0.02], ["F", "4e", 0.2132, 0.0376, 0.2796], ["F", "4e", 0.3931, 0.0737, 0.6279], ["F", "4e", 0.4837, 0.7357, 0.2971], ["F", "4e", 0.4861, 0.6067, 0.5797]], "relaxed_in": "r²SCAN", "before_relaxation": {"source": "a calculated one from the Open Quantum Materials Database", "space_group": "P2_1/c", "cell": {"a": 5.542, "b": 12.768, "c": 8.589, "beta": 90.41}, "sites": [["Ba", "4e", 0.2403, 0.219, 0.4406], ["Ba", "4e", 0.243, 0.5636, 0.3287], ["In", "4e", 0.2794, 0.6209, 0.7917], ["F", "4e", 0.02, 0.6047, 0.6006], ["F", "4e", 0.0232, 0.7498, 0.8111], ["F", "4e", 0.2096, 0.6338, 0.0327], ["F", "4e", 0.2248, 0.0432, 0.2732], ["F", "4e", 0.3756, 0.0678, 0.6199], ["F", "4e", 0.4918, 0.7378, 0.3079], ["F", "4e", 0.4959, 0.606, 0.5831]]}}, "values": {"formation_energy_eV_per_atom": -3.686, "energy_above_hull_meV_per_atom": 4, "cohesive_energy_eV_per_atom": 4.95, "band_gap_eV": 6.08, "gap_is_direct": false, "least_direct_gap_eV": 6.11, "density_g_per_cm3": 5.4, "volume_Å3_per_atom": 16.08, "magnetic_order": "none", "dimensions_of_bonding": 3, "is_polar": false, "nearest_neighbours_Å": {"In–F": 2.11, "Ba–F": 2.58}, "neighbours": {"Ba1": "9 F at 2.59 to 2.78 Å [1 more F at 3.43 Å]", "Ba2": "10 F (9 at 2.58 to 2.80 and 1 at 3.27 Å)", "In": "7 F at 2.11 to 2.19 Å", "F1, F2, F6 and F7": "1 In at 2.16 to 2.19 Å and 3 Ba at 2.66 to 2.80 Å", "F3 and F5": "1 In at 2.11 to 2.14 Å and 2 Ba at 2.58 to 2.79 Å", "F4": "1 In at 2.12 Å and 3 Ba (2 at 2.76 and 1 at 3.27 Å)"}, "shortest_distances_of_other_pairs_Å": {"Ba–In": 3.78}, "lowest_mixture_of_other_formulas": [{"formula": "Ba3In2F12", "space_group": "P4/mbm", "share_of_atoms": 0.85, "formation_energy_eV_per_atom": -3.603, "structure_is_from": "the Materials Project"}, {"formula": "BaF2", "space_group": "Fm-3m", "share_of_atoms": 0.15, "formation_energy_eV_per_atom": -4.183, "structure_is_from": "the Materials Project"}], "energy_above_that_mixture_meV_per_atom": 4}, "notes_on_the_results": {"notes": ["Through its 9 F, Ba1 shares a face with 1 Ba, edges with 6 Ba and 4 In, and corners with 1 Ba and 1 In. Through its 10 F, Ba2 shares faces with 1 Ba and 1 In, edges with 6 Ba and 3 In, and corners with 3 Ba and 1 In. Through its 7 F, In shares a face with 1 Ba, edges with 7 Ba, and corners with 2 Ba.", "No moments survive from a start with parallel spins.", "The band gap is indirect, from the zone-boundary point k = (0.5, 0, 0) to Γ. The least direct gap lies at Γ. Here k is in the reciprocal axes of the conventional cell."]}, "run_times": {"relaxation_and_ground_state": ["The learned potential PET-MAD, first guess at the structure, which DFT may not use (40 atoms): 12 s on 4 vCPUs (AMD EPYC).", "r²SCAN single point, 2 runs (40 atoms): 17 s (16 k-points, spin-polarised) and 22 s (60 k-points) on 16 vCPUs (AMD EPYC).", "r²SCAN relaxation (40 atoms, 16 k-points, 4 steps): 16 s on 16 vCPUs (AMD EPYC).", "r²SCAN single point with band energies, 2 runs (40 atoms, 16 k-points): 17 s (bands at 21 k-points) and 26 s (bands at 64 k-points) on 16 vCPUs (AMD EPYC).", "Together these used 27 vCPU-minutes."]}}